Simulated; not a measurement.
{"formula": "CuCd2Cl6", "space_group": "C2/m", "property": "band gap", "method": {"name": "HSE06, without phonons or spin–orbit coupling", "program": "dft", "known_error": "In our tests on 44 magnetic insulators of 3d metals, HSE06 missed the measured gap, mostly an edge of absorption, by 0.7 eV on average, and was usually too wide."}, "notes": ["The least direct gap is taken within one spin.", "Coordinates of k are in the reciprocal axes of the conventional cell.", "The remaining notes are on the crystal's structure and ground state.", "r²SCAN+rVV10 can choose the wrong magnetic order, or give one to a crystal that really has none."], "caution": "The crystal's structure or ground state is in some doubt; see the notes after the results.", "values": {"band_gap_eV": 2.24, "gap_type": "indirect", "valence_top_at": "zone-boundary point k = (1, 0, −0.5)", "conduction_bottom_at": "zone-boundary point k = (0, 0, 0.5)", "least_direct_gap_eV": 2.39, "least_direct_gap_at": "zone-boundary point k = (1, 0, 0)", "sizes_of_the_largest_moments_within_atomic_spheres_μB": {"Cu": 0.7}}, "structure": {"cell": {"a": 13.127, "b": 3.788, "c": 8.69, "beta": 104.05}, "sites": [["Cu", "2a", 0, 0, 0], ["Cd", "4i", 0.3218, 0, 0.6853], ["Cl", "4i", 0.0291, 0, 0.2691], ["Cl", "4i", 0.3196, 0, 0.3801], ["Cl", "4i", 0.3672, 0, 0.9862]], "relaxed_in": "r²SCAN+rVV10", "starting_structure": "a calculated one from the Alexandria database"}, "ground_state": {"method": "r²SCAN+rVV10", "program": "dft", "energy_above_hull_meV_per_atom": 37, "band_gap_eV": 0.34, "magnetic_order": "ferromagnetic", "kind_of_order_is_decided_in_this_method": false}, "notes_on_the_results": {"notes": ["Both edges belong to the minority spin.", "The remaining notes are on the crystal's structure and ground state.", "The magnetic order is undecided, since the lowest states are too close to rank with confidence."]}, "run_times": {"this_property": ["HSE06 single point with band energies (9 atoms, 36 k-points, bands at 6 k-points, spin-polarised): 37 s on 16 vCPUs (Intel Xeon)."]}}